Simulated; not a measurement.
{"material": "LaAl₀.₇₅Y₀.₂₅O₃/PbSnO₃ on NdScO₃(001)", "family": "junctions of perovskite oxides", "design": {"substrate": "NdScO3", "face": "001", "first": "LaAl0.75Y0.25O3", "second": "PbSnO3"}, "junction": "LaAl₀.₇₅Y₀.₂₅O₃/PbSnO₃ on NdScO₃(001)", "structure": "perovskite", "substrate": "NdScO₃", "face": "(001)", "method": {"program": "dft", "version": "0.2.0 for most permittivities and relaxations of superlattices", "settings": "PAW at 520 eV. Each layer is relaxed in r²SCAN as a strained bulk crystal. Its band edges are those of a dielectric-dependent hybrid, which is PBE0 with its share of exact exchange set once to the inverse of the layer's electronic permittivity in r²SCAN. r²SCAN adds the shifts from a finer k-mesh and from spin–orbit coupling. The potentials at the atoms of an r²SCAN superlattice line up the two layers, whose middles are held while the interfaces relax, and the barriers are the mean of its two interfaces'."}, "check_against_measurements": {"summary": "The barrier for holes was compared with five measured junctions (Schafranek et al., 2011; Treske et al., 2015; Baniecki et al., 2017; Kim et al., 2019; Hoffmann et al., 2026), which are too few for a verdict. Two of the five are photoemission values that their authors think 0.3 and 0.4 eV too small, and two more junctions were left out since laboratories disagree. Its mean error was 0.58 eV in a value, more than the measured values' mean size of 0.34 eV, and 0.43 eV in a change between two junctions, which beats predicting no change (0.73 eV) only through one of the five. Two barriers calculated as 1.1 eV were measured as 0.16 and 0.30 eV, and one calculated as −0.54 eV as 0.15 eV. HSE06, which hadn't been chosen beforehand, did better on the same five, with 0.37 eV in a value and 0.16 eV in a change. The barrier for electrons did worse than predicting no change, with a mean error of 1.2 eV on six junctions, whose values were derived from valence offsets and gaps, or from tunnelling fits that their authors call underestimates (Kim et al., 2017 and 2019; Cho et al., 2021). Alloys and the gaps are unchecked.", "properties": {"barrier for holes": {"bar": "missed, with too few cases, an error in a change of 0.43 eV, against a bar of 0.35 and 0.73 for predicting no change, and an error in a value of 0.58 eV, against a bar of 0.17", "least_change_taken_as_resolved": "0.75 eV"}}, "failed": {"barrier for electrons": "an error in a change of 0.83 eV, against a bar of 0.13 and 0.27 for predicting no change"}}, "warnings": "An alloy is one small ordered cell, the interfaces are undoped, and the atoms don't vibrate. Whether a layer could be grown, or would relax its strain, separate or take another structure, is untested. Each bulk layer keeps a centre of inversion, so a ferroelectric is calculated unpolarised. The superlattice's free planes can polarise. In five junctions with a titanate, barring their moves in the plane changed the r²SCAN line-up by up to 0.05 eV. Relaxed in the DFT code's r²SCAN, eleven alloys' lattice constants lay from 0.1% below to 0.8% above the interpolated ones, so an alloy's strains can be out by that much. Two B cations in equal amounts are in rock-salt order, whose gap may be far from a random alloy's. The layers share an AO plane at one interface and a BO₂ plane at the other, and the barriers are the mean of the two. Those planes leave no charge even where the cations' valences differ, so any electron gas is left out.", "definitions": "The barrier for electrons is the second layer's conduction edge less the first's, and that for holes is the first's valence edge less the second's. Of the four methods, the last is the result, and the only one that the check against measurements speaks of. The substrate only sets the lattice in the plane. Strain is positive under tension, against a lattice that in an alloy is interpolated linearly between calculated ones.", "barriers_from_the_first_layer_into_the_second_eV": {"r²SCAN": {"electrons": -2.266, "holes": -0.132}, "HSE06": {"electrons": -2.495, "holes": -0.337}, "dielectric-dependent hybrid": {"electrons": -2.666, "holes": -0.584}, "that hybrid with spin–orbit coupling": {"electrons": -2.702, "holes": -0.569}}, "calculated_alignment": "straddling (type I)", "layers": [{"material": "LaAl₀.₇₅Y₀.₂₅O₃", "is_an_ordered_model_of_an_alloy": true, "strains_along_the_cell_vectors_in_the_plane_percent": [2.92, 2.92], "principal_strains_in_the_plane_percent": [2.92, 2.92], "strain_along_the_growth_percent": -1.17, "mean_bonds_A": {"Al–O": 1.966, "Y–O": 2.2}, "mean_B_O_B_angles_degrees": {"in the plane": 157.8, "across the plane": 155.7}, "electronic_permittivity_r2scan": 4.36, "share_of_exact_exchange": 0.229, "orbitals_of_the_edges_r2scan": {"valence": {"O 2p": 0.93, "La 5p": 0.01, "La 5d": 0.036, "La 4f": 0.016}, "conduction": {"O 2s": 0.024, "O 2p": 0.058, "Y 4d": 0.016, "La 5d": 0.521, "La 4f": 0.379}}, "gap_eV": {"r²SCAN": 4.65, "HSE06": 5.769, "dielectric-dependent hybrid": 6.331, "that hybrid with spin–orbit coupling": 6.335}, "structure_before_relaxing_A": {"symbols": ["O", "O", "O", "O", "O", "O", "O", "O", "O", "O", "O", "O", "Al", "Al", "Al", "Y", "La", "La", "La", "La"], "cell": [[5.683, 0.0, 0.0], [0.0, 5.683, 0.0], [0.0, 0.0, 7.6755]], "positions": [[1.278675, 1.562825, -0.191895], [4.120175, 1.278675, 0.191895], [1.562825, 4.404325, -0.191895], [4.404325, 4.120175, 0.191895], [0.28414, 0.0, 1.918875], [2.55736, 2.8415, 1.918875], [1.278675, 1.562825, 4.029645], [4.120175, 1.278675, 3.645855], [1.562825, 4.404325, 4.029645], [4.404325, 4.120175, 3.645855], [-0.28414, 0.0, 5.756625], [3.12564, 2.8415, 5.756625], [0.0, 0.0, 0.0], [2.8415, 2.8415, 0.0], [0.0, 0.0, 3.83775], [2.8415, 2.8415, 3.83775], [2.8415, 0.0, 1.918875], [0.0, 2.8415, 1.918875], [2.8415, 0.0, 5.756625], [0.0, 2.8415, 5.756625]]}, "structure_after_relaxing_A": {"symbols": ["O", "O", "O", "O", "O", "O", "O", "O", "O", "O", "O", "O", "Al", "Al", "Al", "Y", "La", "La", "La", "La"], "cell": [[5.683, 0.0, 0.0], [0.0, 5.683, 0.0], [0.02681, 0.02256, 7.717406]], "positions": [[1.406554, 1.473131, 7.429416], [4.236388, 1.361715, 0.281172], [1.473422, 4.343845, 7.436234], [4.303256, 4.232429, 0.28799], [0.41166, 0.09399, 1.870397], [2.439217, 2.889382, 1.74675], [1.020192, 1.624209, 4.11225], [4.103895, 1.03231, 3.574413], [1.605915, 4.67325, 4.142993], [4.689618, 4.081352, 3.605157], [5.29815, -0.07143, 5.847009], [3.270593, 2.816179, 5.970656], [-0.0, -0.0, 0.0], [2.8415, 2.8415, -0.0], [0.013405, 0.01128, 3.858703], [2.854905, 2.85278, 3.858703], [2.847278, -0.08732, 1.836375], [-0.000118, 2.685341, 1.853854], [2.862532, 0.10988, 5.881032], [0.026928, 3.020219, 5.863552]]}}, {"material": "PbSnO₃", "is_an_ordered_model_of_an_alloy": false, "strains_along_the_cell_vectors_in_the_plane_percent": [-1.32, -1.32], "principal_strains_in_the_plane_percent": [-1.32, -1.32], "strain_along_the_growth_percent": 1.44, "mean_bonds_A": {"Sn–O": 2.061}, "mean_B_O_B_angles_degrees": {"in the plane": 158.2, "across the plane": 162.3}, "electronic_permittivity_r2scan": 5.58, "share_of_exact_exchange": 0.179, "orbitals_of_the_edges_r2scan": {"valence": {"O 2p": 0.748, "Pb 6s": 0.24}, "conduction": {"O 2s": 0.127, "O 2p": 0.255, "Sn 5s": 0.565, "Pb 6s": 0.045, "Pb 6p": 0.008}}, "gap_eV": {"r²SCAN": 2.251, "HSE06": 2.937, "dielectric-dependent hybrid": 3.081, "that hybrid with spin–orbit coupling": 3.064}, "structure_before_relaxing_A": {"symbols": ["O", "O", "O", "O", "O", "O", "O", "O", "O", "O", "O", "O", "Sn", "Sn", "Sn", "Sn", "Pb", "Pb", "Pb", "Pb"], "cell": [[5.683, 0.0, 0.0], [0.0, 5.683, 0.0], [0.0, 0.0, 8.209173]], "positions": [[1.278675, 1.562825, -0.205241], [4.120175, 1.278675, 0.205241], [1.562825, 4.404325, -0.205241], [4.404325, 4.120175, 0.205241], [0.284134, 0.0, 2.052293], [2.557366, 2.8415, 2.052293], [1.278675, 1.562825, 4.309827], [4.120175, 1.278675, 3.899346], [1.562825, 4.404325, 4.309827], [4.404325, 4.120175, 3.899346], [-0.284134, 0.0, 6.15688], [3.125634, 2.8415, 6.15688], [0.0, 0.0, 0.0], [2.8415, 2.8415, 0.0], [0.0, 0.0, 4.104587], [2.8415, 2.8415, 4.104587], [2.8415, 0.0, 2.052293], [0.0, 2.8415, 2.052293], [2.8415, 0.0, 6.15688], [0.0, 2.8415, 6.15688]]}, "structure_after_relaxing_A": {"symbols": ["O", "O", "O", "O", "O", "O", "O", "O", "O", "O", "O", "O", "Sn", "Sn", "Sn", "Sn", "Pb", "Pb", "Pb", "Pb"], "cell": [[5.683, 0.0, 0.0], [0.0, 5.683, 0.0], [0.0, 0.0, 8.261364]], "positions": [[1.190998, 1.647123, 8.047101], [4.032498, 1.194377, 0.214262], [1.650502, 4.488623, 8.047101], [4.492002, 4.035877, 0.214262], [0.318459, 0.04026, 2.065341], [2.523041, 2.88176, 2.065341], [1.190998, 1.647123, 4.344944], [4.032498, 1.194377, 3.916419], [1.650502, 4.488623, 4.344944], [4.492002, 4.035877, 3.916419], [5.364541, -0.04026, 6.196023], [3.159959, 2.80124, 6.196023], [-0.0, -0.0, -0.0], [2.8415, 2.8415, -0.0], [-0.0, -0.0, 4.130682], [2.8415, 2.8415, 4.130682], [2.832692, -0.100907, 2.065341], [0.008808, 2.740593, 2.065341], [2.850308, 0.100907, 6.196023], [-0.008808, 2.942407, 6.196023]]}}], "superlattice": {"thicknesses_A": {"LaAl₀.₇₅Y₀.₂₅O₃": 21.2, "PbSnO₃": 26.8}, "atoms_held": [1, 3, 6, 8, 11, 14, 17, 20, 23, 26, 29, 31, 34, 36, 39, 42, 45, 48, 51, 53, 56, 59, 63, 66, 70, 73, 76, 79, 82, 85, 89, 92, 95, 98, 102, 105, 108, 111, 115, 118], "structure_before_relaxing_A": {"symbols": ["O", "O", "O", "O", "O", "O", "O", "O", "O", "O", "O", "O", "O", "O", "O", "O", "O", "O", "O", "O", "O", "O", "O", "O", "O", "O", "O", "O", "O", "O", "O", "O", "O", "Al", "Al", "Al", "Al", "Al", "Al", "Al", "Al", "Y", "Y", "Y", "La", "La", "La", "La", "La", "La", "La", "La", "La", "La", "La", "O", "O", "O", "O", "O", "O", "O", "O", "O", "O", "O", "O", "O", "O", "O", "O", "O", "O", "O", "O", "O", "O", "O", "O", "O", "O", "O", "O", "O", "O", "O", "O", "O", "O", "O", "O", "O", "O", "O", "Sn", "Sn", "Sn", "Sn", "Sn", "Sn", "Sn", "Sn", "Sn", "Sn", "Sn", "Sn", "Sn", "Pb", "Pb", "Pb", "Pb", "Pb", "Pb", "Pb", "Pb", "Pb", "Pb", "Pb", "Pb", "Pb"], "cell": [[5.683, 0.0, 0.0], [0.0, 5.683, 0.0], [0.073728, 0.06204, 48.0723]], "positions": [[1.453471, 1.512611, 47.784309], [1.406554, 1.473131, 7.429416], [1.433364, 1.495691, 15.146822], [4.263198, 1.384275, 7.998578], [4.290008, 1.406835, 15.715984], [1.520339, 4.383325, 47.791127], [1.473422, 4.343845, 7.436234], [1.500232, 4.366405, 15.15364], [4.330066, 4.254989, 8.005396], [4.356876, 4.277549, 15.722802], [0.41166, 0.09399, 1.870397], [0.43847, 0.11655, 9.587803], [0.46528, 0.13911, 17.305209], [2.439217, 2.889382, 1.74675], [2.466027, 2.911942, 9.464156], [2.492837, 2.934502, 17.181562], [1.020192, 1.624209, 4.11225], [1.047002, 1.646769, 11.829656], [1.073812, 1.669329, 19.547062], [4.103895, 1.03231, 3.574413], [4.130705, 1.05487, 11.291819], [4.157515, 1.07743, 19.009225], [1.605915, 4.67325, 4.142993], [1.632725, 4.69581, 11.860399], [1.659535, 4.71837, 19.577805], [4.689618, 4.081352, 3.605157], [4.716428, 4.103912, 11.322563], [4.743238, 4.126472, 19.039969], [5.29815, 5.61157, 5.847009], [5.32496, 5.63413, 13.564415], [3.270593, 2.816179, 5.970656], [3.297403, 2.838739, 13.688062], [3.324213, 2.861299, 21.405468], [0.0, -0.0, -0.0], [0.02681, 0.02256, 7.717406], [0.05362, 0.04512, 15.434812], [2.86831, 2.86406, 7.717406], [2.89512, 2.88662, 15.434812], [0.013405, 0.01128, 3.858703], [0.040215, 0.03384, 11.576109], [0.067025, 0.0564, 19.293515], [2.854905, 2.85278, 3.858703], [2.881715, 2.87534, 11.576109], [2.908525, 2.8979, 19.293515], [2.847278, 5.59568, 1.836375], [2.874088, 5.61824, 9.553781], [2.900898, 5.6408, 17.271187], [5.682882, 2.685341, 1.853854], [0.026692, 2.707901, 9.57126], [0.053502, 2.730461, 17.288666], [2.862532, 0.10988, 5.881032], [2.889342, 0.13244, 13.598438], [0.026928, 3.020219, 5.863552], [0.053738, 3.042779, 13.580958], [0.080548, 3.065339, 21.298364], [1.264725, 1.709163, 23.073945], [1.264725, 1.709163, 31.335309], [1.264725, 1.709163, 39.596673], [4.106226, 1.256417, 23.50247], [4.106226, 1.256417, 31.763834], [4.106226, 1.256417, 40.025198], [4.032498, 1.194377, 0.214262], [1.724229, 4.550663, 23.073945], [1.724229, 4.550663, 31.335309], [1.724229, 4.550663, 39.596673], [4.56573, 4.097917, 23.50247], [4.56573, 4.097917, 31.763834], [4.56573, 4.097917, 40.025198], [4.492002, 4.035877, 0.214262], [0.392186, 0.1023, 25.353549], [0.392186, 0.1023, 33.614913], [0.392186, 0.1023, 41.876277], [2.596768, 2.9438, 25.353549], [2.596768, 2.9438, 33.614913], [2.596768, 2.9438, 41.876277], [1.264725, 1.709163, 27.633152], [1.264725, 1.709163, 35.894516], [1.264725, 1.709163, 44.15588], [4.106226, 1.256417, 27.204627], [4.106226, 1.256417, 35.465991], [4.106226, 1.256417, 43.727355], [1.724229, 4.550663, 27.633152], [1.724229, 4.550663, 35.894516], [1.724229, 4.550663, 44.15588], [4.56573, 4.097917, 27.204627], [4.56573, 4.097917, 35.465991], [4.56573, 4.097917, 43.727355], [5.438268, 5.70478, 21.222867], [5.438268, 5.70478, 29.484231], [5.438268, 5.70478, 37.745595], [5.438268, 5.70478, 46.006959], [3.233686, 2.86328, 29.484231], [3.233686, 2.86328, 37.745595], [3.233686, 2.86328, 46.006959], [0.073727, 0.06204, 23.288208], [0.073727, 0.06204, 31.549572], [0.073727, 0.06204, 39.810936], [2.915228, 2.90354, 23.288208], [2.915227, 2.90354, 31.549572], [2.915227, 2.90354, 39.810936], [2.8415, 2.8415, 0.0], [0.073727, 0.06204, 27.41889], [0.073727, 0.06204, 35.680254], [0.073727, 0.06204, 43.941618], [2.915227, 2.90354, 27.41889], [2.915228, 2.90354, 35.680254], [2.915228, 2.90354, 43.941618], [2.90642, 5.644133, 25.353549], [2.90642, 5.644133, 33.614913], [2.906419, 5.644133, 41.876277], [0.082535, 2.802633, 25.353549], [0.082535, 2.802633, 33.614913], [0.082535, 2.802633, 41.876277], [2.924035, 0.162947, 21.222867], [2.924035, 0.162947, 29.484231], [2.924035, 0.162947, 37.745595], [2.924035, 0.162947, 46.006959], [0.06492, 3.004447, 29.484231], [0.06492, 3.004447, 37.745595], [5.74792, 3.004447, 46.006959]]}, "structure_after_relaxing_A": {"symbols": ["O", "O", "O", "O", "O", "O", "O", "O", "O", "O", "O", "O", "O", "O", "O", "O", "O", "O", "O", "O", "O", "O", "O", "O", "O", "O", "O", "O", "O", "O", "O", "O", "O", "Al", "Al", "Al", "Al", "Al", "Al", "Al", "Al", "Y", "Y", "Y", "La", "La", "La", "La", "La", "La", "La", "La", "La", "La", "La", "O", "O", "O", "O", "O", "O", "O", "O", "O", "O", "O", "O", "O", "O", "O", "O", "O", "O", "O", "O", "O", "O", "O", "O", "O", "O", "O", "O", "O", "O", "O", "O", "O", "O", "O", "O", "O", "O", "O", "Sn", "Sn", "Sn", "Sn", "Sn", "Sn", "Sn", "Sn", "Sn", "Sn", "Sn", "Sn", "Sn", "Pb", "Pb", "Pb", "Pb", "Pb", "Pb", "Pb", "Pb", "Pb", "Pb", "Pb", "Pb", "Pb"], "cell": [[5.683, 0.0, 0.0], [0.0, 5.683, 0.0], [0.073728, 0.06204, 48.0723]], "positions": [[1.471698, 1.408308, 47.811851], [1.406554, 1.473131, 7.429416], [1.430543, 1.499198, 15.140237], [4.263198, 1.384275, 7.998578], [4.285681, 1.395084, 15.701271], [1.44917, 4.362974, 47.838235], [1.473422, 4.343845, 7.436234], [1.50394, 4.366292, 15.140852], [4.330066, 4.254989, 8.005396], [4.362041, 4.265588, 15.708497], [0.384053, 0.100367, 1.861281], [0.43847, 0.11655, 9.587803], [0.471471, 0.11511, 17.272333], [2.452759, 2.844263, 1.785958], [2.466027, 2.911942, 9.464156], [2.497282, 2.940447, 17.179935], [1.011884, 1.635603, 4.099887], [1.047002, 1.646769, 11.829656], [1.023072, 1.679405, 19.494243], [4.081631, 1.01969, 3.567136], [4.130705, 1.05487, 11.291819], [4.195921, 1.110963, 18.898366], [1.613705, 4.68628, 4.123397], [1.632725, 4.69581, 11.860399], [1.567824, 4.637694, 19.510063], [4.708192, 4.063709, 3.602199], [4.716428, 4.103912, 11.322563], [4.678249, 4.157378, 18.99762], [5.298215, 5.610906, 5.841721], [5.32496, 5.63413, 13.564415], [3.272727, 2.814673, 5.976448], [3.297403, 2.838739, 13.688062], [3.363873, 2.990759, 21.426182], [0.022097, -0.007797, -0.082661], [0.02681, 0.02256, 7.717406], [0.057357, 0.046913, 15.419544], [2.86831, 2.86406, 7.717406], [2.89448, 2.868208, 15.432674], [0.00566, 0.015108, 3.840426], [0.040215, 0.03384, 11.576109], [0.057924, 0.065008, 19.180592], [2.864583, 2.865195, 3.880566], [2.881715, 2.87534, 11.576109], [2.898537, 2.839761, 19.299864], [2.804812, 5.642954, 1.799132], [2.874088, 5.61824, 9.553781], [2.91419, 5.596577, 17.250526], [5.689752, 2.701677, 1.83397], [0.026692, 2.707901, 9.57126], [0.047962, 2.743368, 17.270756], [2.862331, 0.116317, 5.878241], [2.889342, 0.13244, 13.598438], [0.032112, 3.024626, 5.863003], [0.053738, 3.042779, 13.580958], [0.090264, 3.163238, 21.210443], [1.222917, 1.76976, 23.00856], [1.264725, 1.709163, 31.335309], [1.264525, 1.704331, 39.589409], [4.118107, 1.309727, 23.670939], [4.106226, 1.256417, 31.763834], [4.099161, 1.250477, 40.021738], [4.300072, 1.358577, 0.219958], [1.625226, 4.498549, 22.992069], [1.724229, 4.550663, 31.335309], [1.721515, 4.548297, 39.594701], [4.552664, 4.138819, 23.639588], [4.56573, 4.097917, 31.763834], [4.567158, 4.09088, 40.019466], [4.313621, 4.282211, 0.252551], [0.431286, 0.121309, 25.380946], [0.392186, 0.1023, 33.614913], [0.383942, 0.105369, 41.889646], [2.549919, 2.937763, 25.409413], [2.596768, 2.9438, 33.614913], [2.594012, 2.919422, 41.859873], [1.298677, 1.686255, 27.713618], [1.264725, 1.709163, 35.894516], [1.269519, 1.701919, 44.155946], [4.132074, 1.301858, 27.201229], [4.106226, 1.256417, 35.465991], [4.081634, 1.228188, 43.730082], [1.690317, 4.53406, 27.6964], [1.724229, 4.550663, 35.894516], [1.712602, 4.532978, 44.162564], [4.51885, 4.155878, 27.19995], [4.56573, 4.097917, 35.465991], [4.578511, 4.077464, 43.720057], [5.367953, 5.620204, 21.285051], [5.43038, 5.72122, 29.495703], [5.438268, 5.70478, 37.745595], [5.452796, 5.631444, 46.052869], [3.243188, 2.883724, 29.500638], [3.233686, 2.86328, 37.745595], [3.257127, 2.889732, 45.927682], [0.048605, 0.112757, 23.319308], [0.073727, 0.06204, 31.549572], [0.071428, 0.059457, 39.819571], [2.904265, 2.922278, 23.391131], [2.915227, 2.90354, 31.549572], [2.913484, 2.902902, 39.801516], [2.843604, 2.833696, -0.175629], [0.082375, 0.078643, 27.437509], [0.073727, 0.06204, 35.680254], [0.05829, 0.065031, 43.988208], [2.902326, 2.918134, 27.455623], [2.915228, 2.90354, 35.680254], [2.915983, 2.895204, 43.899395], [2.950104, 5.688018, 25.431192], [2.90642, 5.644133, 33.614913], [2.895212, 5.660529, 41.872595], [0.03167, 2.848649, 25.392698], [0.082535, 2.802633, 33.614913], [0.079559, 2.800302, 41.877414], [2.872031, 0.085668, 21.19348], [2.915149, 0.155409, 29.505061], [2.924035, 0.162947, 37.745595], [2.895574, 0.118921, 46.001776], [0.073575, 3.000829, 29.508612], [0.06492, 3.004447, 37.745595], [5.779766, 3.071311, 46.003164]]}}, "run_times": ["r²SCAN relaxation of a strained layer in the DFT code, 4 runs (20 atoms): 26 to 82 s each on 16 vCPUs (AMD EPYC, Intel Xeon).", "r²SCAN bands and permittivity of a strained layer in the DFT code, 2 runs (20 atoms): 85 to 184 s each on 16 vCPUs (AMD EPYC, Intel Xeon).", "r²SCAN, HSE06, dielectric-dependent hybrid and spin–orbit levels of a strained layer in the DFT code, 2 runs (20 atoms): 102 to 371 s each on 16 vCPUs (AMD EPYC, Intel Xeon).", "r²SCAN relaxation of the superlattice (120 atoms): 368 s on 16 vCPUs (Intel Xeon)."]}